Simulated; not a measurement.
{"series": "Ions by the loss of F from BF(NH2)ₙ, in the gas", "what_changes": "the number of NH2 ligands, n", "about": "These values are gathered from the members' own records, and the series may have further members that aren't given here. A pair of members is compared in the methods that have both. The methods disagree on it if two put it in opposite orders, each by more than any stated margin, and it's otherwise too close to tell if one is within that margin. Signs are counted likewise. A percentage is null where the mean size is within the margin. Agreement between methods doesn't show that they're right.", "quantities": [{"quantity": "the threshold at 0 K of dissociative attachment, with the electron on what is lost, in eV", "methods_and_checks": ["A threshold is the least energy that an electron has to bring for the parts at rest, with no barrier or resonance calculated, and a negative one means that the step gives out energy. Single points in PySCF, in a triple-zeta basis with diffuse functions (quadruple zeta for CCSD(T)), on ωB97X-D3(BJ) structures, with a shared spin–orbit shift and, unless the value is vertical, zero-point energy. A member may never have been made. Each ion has the lowest form that any start reached. Other isomers weren't searched for, and may lie lower. Thresholds of attachment aren't checked against measurements."], "members": [{"member": "e⁻ + BF → B + F⁻", "ωB97M-V": 4.55, "PBE0-D3(BJ)": 4.45, "r²SCAN-D4": 4.44, "B2GP-PLYP-D3(BJ)": 4.36, "CCSD(T)": 4.41}, {"member": "e⁻ + BF(NH2) → B(NH2) + F⁻", "ωB97M-V": 2.12, "PBE0-D3(BJ)": 2.54, "r²SCAN-D4": 2.65, "B2GP-PLYP-D3(BJ)": 2.29, "CCSD(T)": 2.12}, {"member": "e⁻ + BF(NH2)2 → B(NH2)2 + F⁻", "ωB97M-V": 3.94, "PBE0-D3(BJ)": 3.79, "r²SCAN-D4": 3.74, "B2GP-PLYP-D3(BJ)": 3.81, "CCSD(T)": 3.88}], "agreement": {"margin": 0.05, "all methods": {"on_each_member's_sign": {"agree": 3, "disagree": 0}, "on_each_pair's_order": {"agree": 3, "disagree": 0}}, "PBE0-D3(BJ) against ωB97M-V": {"on_each_member's_sign": {"agree": 3, "disagree": 0}, "on_each_pair's_order": {"agree": 3, "disagree": 0}, "mean_difference": 0.0567, "mean_absolute_difference_as_percent_of_the_mean_size": 6.3, "mean_absolute_difference_in_changes_between_members_as_percent_of_their_mean_size": 23.5}, "r²SCAN-D4 against ωB97M-V": {"on_each_member's_sign": {"agree": 3, "disagree": 0}, "on_each_pair's_order": {"agree": 3, "disagree": 0}, "mean_difference": 0.0733, "mean_absolute_difference_as_percent_of_the_mean_size": 7.9, "mean_absolute_difference_in_changes_between_members_as_percent_of_their_mean_size": 30.0}, "B2GP-PLYP-D3(BJ) against ωB97M-V": {"on_each_member's_sign": {"agree": 3, "disagree": 0}, "on_each_pair's_order": {"agree": 3, "disagree": 0}, "mean_difference": -0.05, "mean_absolute_difference_as_percent_of_the_mean_size": 4.6, "mean_absolute_difference_in_changes_between_members_as_percent_of_their_mean_size": 14.8}, "CCSD(T) against ωB97M-V": {"on_each_member's_sign": {"agree": 3, "disagree": 0}, "on_each_pair's_order": {"agree": 3, "disagree": 0}, "mean_difference": -0.0667, "mean_absolute_difference_as_percent_of_the_mean_size": 1.9, "mean_absolute_difference_in_changes_between_members_as_percent_of_their_mean_size": 5.8}}}, {"quantity": "the threshold at 0 K of dissociative ionisation, in eV", "methods_and_checks": ["A threshold is the least energy that an electron has to bring for the parts at rest, with no barrier or resonance calculated, and a negative one means that the step gives out energy. Single points in PySCF, in a triple-zeta basis with diffuse functions (quadruple zeta for CCSD(T)), on ωB97X-D3(BJ) structures, with a shared spin–orbit shift and, unless the value is vertical, zero-point energy. A member may never have been made. Each ion has the lowest form that any start reached. Other isomers weren't searched for, and may lie lower. The check that follows covers only the members that are marked as within it. On 16 measured thresholds of dissociative ionisation (of halomethanes, three hydrides and three carbonyls), ωB97M-V is off by a mean of 0.25 eV (2.1%), which passes the limit of 3% that was set beforehand, as do its trends."], "members": [{"member": "e⁻ + BF → B⁺ + F + 2 e⁻", "ωB97M-V": 16.13, "PBE0-D3(BJ)": 16.32, "r²SCAN-D4": 16.49, "B2GP-PLYP-D3(BJ)": 16.18, "CCSD(T)": 15.99}, {"member": "e⁻ + BF(NH2) → B(NH2)⁺ + F + 2 e⁻", "ωB97M-V": 14.49, "PBE0-D3(BJ)": 14.54, "r²SCAN-D4": 14.57, "B2GP-PLYP-D3(BJ)": 14.48, "CCSD(T)": 14.54}, {"member": "e⁻ + BF(NH2)2 → B(NH2)2⁺ + F + 2 e⁻", "ωB97M-V": 12.92, "PBE0-D3(BJ)": 12.9, "r²SCAN-D4": 12.98, "B2GP-PLYP-D3(BJ)": 12.94, "CCSD(T)": 13.05}], "agreement": {"margin": 0.05, "all methods": {"on_each_member's_sign": {"agree": 3, "disagree": 0}, "on_each_pair's_order": {"agree": 3, "disagree": 0}}, "PBE0-D3(BJ) against ωB97M-V": {"on_each_member's_sign": {"agree": 3, "disagree": 0}, "on_each_pair's_order": {"agree": 3, "disagree": 0}, "mean_difference": 0.0733, "mean_absolute_difference_as_percent_of_the_mean_size": 0.6, "mean_absolute_difference_in_changes_between_members_as_percent_of_their_mean_size": 6.5}, "r²SCAN-D4 against ωB97M-V": {"on_each_member's_sign": {"agree": 3, "disagree": 0}, "on_each_pair's_order": {"agree": 3, "disagree": 0}, "mean_difference": 0.167, "mean_absolute_difference_as_percent_of_the_mean_size": 1.1, "mean_absolute_difference_in_changes_between_members_as_percent_of_their_mean_size": 9.3}, "B2GP-PLYP-D3(BJ) against ωB97M-V": {"on_each_member's_sign": {"agree": 3, "disagree": 0}, "on_each_pair's_order": {"agree": 3, "disagree": 0}, "mean_difference": 0.02, "mean_absolute_difference_as_percent_of_the_mean_size": 0.2, "mean_absolute_difference_in_changes_between_members_as_percent_of_their_mean_size": 1.9}, "CCSD(T) against ωB97M-V": {"on_each_member's_sign": {"agree": 3, "disagree": 0}, "on_each_pair's_order": {"agree": 3, "disagree": 0}, "mean_difference": 0.0133, "mean_absolute_difference_as_percent_of_the_mean_size": 0.7, "mean_absolute_difference_in_changes_between_members_as_percent_of_their_mean_size": 8.4}}}, {"quantity": "the threshold at 0 K of dissociative attachment, with the electron on what remains, in eV", "methods_and_checks": ["A threshold is the least energy that an electron has to bring for the parts at rest, with no barrier or resonance calculated, and a negative one means that the step gives out energy. Single points in PySCF, in a triple-zeta basis with diffuse functions (quadruple zeta for CCSD(T)), on ωB97X-D3(BJ) structures, with a shared spin–orbit shift and, unless the value is vertical, zero-point energy. A member may never have been made. Each ion has the lowest form that any start reached. Other isomers weren't searched for, and may lie lower. Thresholds of attachment aren't checked against measurements."], "members": [{"member": "e⁻ + BF → B⁻ + F", "ωB97M-V": 7.56, "PBE0-D3(BJ)": 7.21, "r²SCAN-D4": 7.15, "B2GP-PLYP-D3(BJ)": 7.49, "CCSD(T)": 7.5}, {"member": "e⁻ + BF(NH2)2 → B(NH2)2⁻ + F", "ωB97M-V": 7.22, "PBE0-D3(BJ)": 7.11, "r²SCAN-D4": 7.15, "B2GP-PLYP-D3(BJ)": 7.19, "CCSD(T)": 7.07}], "agreement": {"margin": 0.05, "all methods": {"on_each_member's_sign": {"agree": 2, "disagree": 0}, "on_each_pair's_order": {"agree": 0, "disagree": 0, "too_close_to_tell": 1}}, "PBE0-D3(BJ) against ωB97M-V": {"on_each_member's_sign": {"agree": 2, "disagree": 0}, "on_each_pair's_order": {"agree": 1, "disagree": 0}, "mean_difference": -0.23, "mean_absolute_difference_as_percent_of_the_mean_size": 3.1, "mean_absolute_difference_in_changes_between_members_as_percent_of_their_mean_size": 70.6}, "r²SCAN-D4 against ωB97M-V": {"on_each_member's_sign": {"agree": 2, "disagree": 0}, "on_each_pair's_order": {"agree": 0, "disagree": 0, "too_close_to_tell": 1}, "mean_difference": -0.24, "mean_absolute_difference_as_percent_of_the_mean_size": 3.2, "mean_absolute_difference_in_changes_between_members_as_percent_of_their_mean_size": 100.0}, "B2GP-PLYP-D3(BJ) against ωB97M-V": {"on_each_member's_sign": {"agree": 2, "disagree": 0}, "on_each_pair's_order": {"agree": 1, "disagree": 0}, "mean_difference": -0.05, "mean_absolute_difference_as_percent_of_the_mean_size": 0.7, "mean_absolute_difference_in_changes_between_members_as_percent_of_their_mean_size": 11.8}, "CCSD(T) against ωB97M-V": {"on_each_member's_sign": {"agree": 2, "disagree": 0}, "on_each_pair's_order": {"agree": 1, "disagree": 0}, "mean_difference": -0.105, "mean_absolute_difference_as_percent_of_the_mean_size": 1.4, "mean_absolute_difference_in_changes_between_members_as_percent_of_their_mean_size": 26.5}}}]}